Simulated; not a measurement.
{"formula": "BaBe(PO4)F", "space_group": "Cc", "property": "dielectric response", "method": {"name": "r²SCAN perturbation theory, at 0 K", "program": "dft", "known_error": "In our tests against measurements, in r²SCAN, electronic permittivities of main-group and closed-shell compounds were typically 4% too high (65 crystals), and static ones under 20 were 4% off (85, mostly measured at room temperature)."}, "notes": ["The indices and the reflectance, at normal incidence, hold well below the gap and above the vibrations, and the polarisability is by Clausius and Mossotti's relation. A single permittivity is a mean over directions, and the single index and the reflectance follow from the mean electronic permittivity. The principal indices are listed lowest first, and the birefringence is their spread.", "Tensors have x along a and y in the plane of a and b, and a Born tensor is that of the atom at its site's listed position, with a row for each direction of the field. An element's sites are numbered in the structure's order.", "The listed frequencies are harmonic, at Γ and transverse, with each degenerate set given once. Stability away from Γ wasn't calculated.", "The static permittivity is for a cell that keeps its shape, so it leaves out any part from a piezoelectric strain.", "The remaining notes are on the crystal's structure and ground state.", "The gap in r²SCAN is typically 20 to 30% too narrow, by our tests."], "structure": {"cell": {"a": 6.888, "b": 6.891, "c": 9.053, "beta": 111.98}, "sites": [["Ba", "4a", 0, 0.1255, 0], ["Be", "4a", 0.0933, 0.3831, 0.6643], ["P", "4a", 0.4303, 0.1362, 0.8349], ["O", "4a", 0.0075, 0.4354, 0.8029], ["O", "4a", 0.0871, 0.2067, 0.3406], ["O", "4a", 0.2148, 0.1767, 0.7023], ["O", "4a", 0.3985, 0.1256, 0.9951], ["F", "4a", 0.2468, 0.4558, 0.153]], "relaxed_in": "r²SCAN", "starting_structure": "a measured one from the Crystallography Open Database"}, "values": {"static_permittivity": 10.1, "electronic_permittivity": 2.71, "ionic_permittivity": 7.39, "refractive_index": 1.65, "principal_refractive_indices": [1.644, 1.645, 1.647], "birefringence": 0.003, "reflectance_below_the_gap": 0.059, "electronic_polarisability_Å3_per_formula_unit": 8.62, "static_permittivity_tensor": [[8.73, 0, 0.13], [0, 9.57, 0], [0.13, 0, 12.0]], "electronic_permittivity_tensor": [[2.71, 0, 0], [0, 2.71, 0], [0, 0, 2.7]], "born_charges_e": [{"site": "Ba", "mean": 2.73, "tensor": [[2.77, -0.1, 0.02], [-0.07, 2.74, -0.04], [-0.05, -0.1, 2.68]]}, {"site": "Be", "mean": 1.91, "tensor": [[1.82, -0.26, -0.11], [-0.24, 1.82, 0.13], [0.09, -0.11, 2.07]]}, {"site": "P", "mean": 3.35, "tensor": [[3.34, -0.03, -0.01], [0, 3.33, -0.03], [0.07, 0.02, 3.36]]}, {"site": "O1", "mean": -1.72, "tensor": [[-1.54, 0.47, 0.36], [0.44, -2.13, -0.21], [0.32, -0.15, -1.47]]}, {"site": "O2", "mean": -1.64, "tensor": [[-1.74, 0.33, -0.05], [0.34, -1.77, 0.04], [-0.04, 0.05, -1.41]]}, {"site": "O3", "mean": -1.72, "tensor": [[-1.73, 0.29, -0.58], [0.29, -1.62, 0.16], [-0.65, 0.17, -1.81]]}, {"site": "O4", "mean": -1.72, "tensor": [[-1.7, -0.07, 0.3], [-0.06, -1.14, 0.13], [0.24, 0.11, -2.31]]}, {"site": "F", "mean": -1.18, "tensor": [[-1.22, 0.05, 0.06], [0.04, -1.22, -0.01], [0.02, -0.04, -1.1]]}], "infrared_active_frequencies_cm-1": [70, 72, 85, 96, 100, 116, 122, 135, 175, 187, 188, 201, 226, 226, 246, 262, 290, 299, 328, 359, 399, 436, 455, 464, 491, 534, 563, 581, 583, 608, 613, 757, 763, 773, 784, 797, 799, 986, 1001, 1005, 1015, 1029, 1085, 1102, 1116], "permittivity_that_each_adds": [0.01, 0.85, 0.0, 1.66, 1.34, 1.57, 0.44, 0.0, 0.06, 0.05, 0.05, 0.05, 0.0, 0.0, 0.02, 0.07, 0.04, 0.0, 0.0, 0.0, 0.03, 0.02, 0.05, 0.04, 0.01, 0.01, 0.01, 0.13, 0.05, 0.03, 0.02, 0.13, 0.07, 0.08, 0.12, 0.01, 0.01, 0.0, 0.03, 0.1, 0.1, 0.04, 0.03, 0.05, 0.02], "other_optical_frequencies_cm-1": [], "highest_polar_longitudinal_frequency_cm-1": 1155}, "measured": ["Measured on BaBe(PO4)F (babefphite, I41/amd): refractive index 1.632 (at 589 nm, along c).", "Measured on BaBe(PO4)F (babefphite, I41/amd): refractive index 1.629 (at 589 nm, in the basal plane)."], "ground_state": {"method": "r²SCAN", "program": "dft", "energy_above_hull_meV_per_atom": 0, "magnetic_order": "none"}, "notes_on_the_results": {"notes": ["Of the 7.39 that the ions add to the mean permittivity, 1.66 comes from the vibration at 96 cm⁻¹ (kinetic energy 57% Ba and 24% O), 1.57 from that at 116 cm⁻¹ (45% Ba, 34% O and 12% P) and 1.34 from that at 100 cm⁻¹ (47% Ba and 35% O). The lowest vibration that adds 0.1 or more is at 72 cm⁻¹ (87% Ba), and adds 0.85. The polar vibrations' mean frequency, weighted by what each adds and taken over inverse squares, is 108 cm⁻¹.", "The lowest optical vibration's kinetic energy is 41% O, 38% Ba and 12% P, and the highest one's 59% O and 40% P.", "The remaining notes are on the crystal's structure and ground state.", "The crystal's relaxation began in space group P1 with 16 atoms in the primitive cell, and ended within 0.03 Å of the higher symmetry of space group Cc."]}, "run_times": {"this_property": ["r²SCAN DFPT Γ-point phonons, permittivity and Born charges with their ground state (16 atoms, 48 k-points, further k-points of its own for the field's response): 37 s on 16 vCPUs (AMD EPYC)."]}}